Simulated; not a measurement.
{"formula": "La2Ni3AgSn4", "space_group": "P-4m2", "property": "Mössbauer parameters", "of": {"nucleus": "119Sn"}, "method": {"name": "r²SCAN", "program": "dft", "known_error": "In our tests its isomer shifts missed 27 measured ones by 0.12 mm/s on average, and its splittings were typically a quarter off, and too large for tin(II)."}, "notes": ["The parameters are for atoms at rest. Velocities are for the γ ray of 23.87 keV. The splitting has the sign of eQVzz, for the excited level's tabulated quadrupole moment Q of −132 mb (Stone, IAEA, INDC(NDS)-0833, 2021). A site's number counts its element's sites in the structure's order.", "The isomer shift is against CaSnO₃ or SnO₂, from the density at the nucleus by a straight line that is fitted to the measured shifts of 27 sites. How well it ranks similar crystals hasn't been tested.", "Spin–orbit coupling is left out, which can move the gradients at and beside Sn. In our tests it moved some heavy elements' by next to nothing, and Bi's in Bi₂Se₃ by over half."], "values": {"sites": {"Sn1": {"isomer_shift_mm_per_s": 1.71, "quadrupole_splitting_mm_per_s": 1.03, "Vzz_1e21_V_per_m2": -12.4, "asymmetry": 0, "Vzz_axis": "along c"}, "Sn2": {"isomer_shift_mm_per_s": 1.72, "quadrupole_splitting_mm_per_s": 1.05, "Vzz_1e21_V_per_m2": -12.6, "asymmetry": 0, "Vzz_axis": "along c"}, "Sn3": {"isomer_shift_mm_per_s": 1.75, "quadrupole_splitting_mm_per_s": 0.18, "Vzz_1e21_V_per_m2": -2.14, "asymmetry": 0.07, "Vzz_axis": "at right angles to c"}}, "mean_isomer_shift_mm_per_s": 1.73}, "structure": {"cell": {"a": 4.504, "c": 10.467}, "sites": [["La", "2g", 0, 0.5, 0.2492], ["Ni", "1a", 0, 0, 0], ["Ni", "2g", 0, 0.5, 0.6199], ["Ag", "1b", 0.5, 0.5, 0], ["Sn", "1c", 0.5, 0.5, 0.5], ["Sn", "1d", 0, 0, 0.5], ["Sn", "2g", 0, 0.5, 0.8604]], "relaxed_in": "r²SCAN", "starting_structure": "a calculated one from the Alexandria database"}, "ground_state": {"method": "r²SCAN", "program": "dft", "energy_above_hull_meV_per_atom": 34, "magnetic_order": "none"}, "notes_on_the_results": {"notes": ["By Löwdin's projections, Sn1's valence shell holds 1.39 s and 2.92 p electrons, of which the p orbital along the axis of Vzz holds 1.10 electrons, and the two across it 0.91 each on average; Sn2's valence shell holds 1.40 s and 2.92 p electrons, of which the p orbital along the axis of Vzz holds 1.10 electrons, and the two across it 0.91 each on average; Sn3's valence shell holds 1.44 s and 3.18 p electrons, of which the p orbital along the axis of Vzz holds 1.08 electrons, and the two across it 1.05 each on average. These counts move charge from anions to cations, so they compare only between sites with like neighbours, and to about 0.03 electron. In our tests an imbalance of under 0.2 electron followed the gradient poorly. In a few test crystals an s electron was worth about +3.6 mm/s of shift, and a p electron −0.4."]}, "run_times": {"this_property": ["r²SCAN single point with electric field gradients (10 atoms, 1,960 k-points): 43 s on 16 vCPUs (AMD EPYC).", "r²SCAN single point with electric field gradients (10 atoms, 864 k-points): 84 s on 4 vCPUs (AMD EPYC).", "r²SCAN single point (10 atoms, 432 k-points): 67 s on 4 vCPUs (AMD EPYC).", "Together these used 22 vCPU-minutes."]}}